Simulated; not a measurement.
{"formula": "TlVTeO6", "space_group": "P312", "property": "refractive index and optical absorption", "method": {"name": "r²SCAN by independent particles, moved to HSE06's gap, without excitons, local fields, phonons or spin–orbit coupling", "program": "dft", "known_error": "In our tests on 54 crystals with direct gaps over 1.2 eV, it missed the refractive index measured below the gap by 3% on average, while Abbe numbers were about a quarter too high, and absorption near the edge was often only half the measured."}, "notes": ["The onsets share the error of HSE06's gap. In our tests on 150 semiconductors to which it gave 1 to 4 eV, HSE06 missed the measured gap by 0.3 eV on average, and was up to about 1 eV too narrow in ionic ones."], "caution": "Some of these results are doubtful; see the notes after them.", "structure": {"cell": {"a": 5.122, "c": 6.125}, "sites": [["Tl", "1a", 0, 0, 0], ["V", "1d", "1/3", "2/3", 0.5], ["Te", "1f", "2/3", "1/3", 0.5], ["O", "6l", 0.0072, 0.3977, 0.6759]], "relaxed_in": "r²SCAN", "starting_structure": "a calculated one from the Alexandria database"}, "values": {"refractive_index_at_long_wavelengths": 2.25, "electronic_permittivity": 5.08, "refractive_index_at_589_nm": 2.49, "refractive_index_at_589_nm_by_polarisation": {"across c": 2.46, "along c": 2.55}, "birefringence_at_long_wavelengths": 0.027, "birefringence_at_589_nm": 0.083, "abbe_number": null, "onset_of_direct_absorption_at_1_per_μm_eV": 2.3, "onset_above_band_gap_eV": 1.04, "onset_of_direct_absorption_at_10_per_μm_eV": 2.66, "direct_absorption_at_589_nm_per_μm": 0.42, "efficiency_of_an_ideal_solar_cell_0.5_μm_thick_by_direct_absorption_percent": 13.0}, "ground_state": {"method": "r²SCAN", "program": "dft", "energy_above_hull_meV_per_atom": 72, "magnetic_order": "none"}, "notes_on_the_results": {"notes": ["Every transition is moved up by 0.76 eV, which makes the least direct gap 1.26 eV, as in HSE06. That is also its band gap.", "The transition across r²SCAN's least direct gap, at A, is weak: its Kane energy 2|p|²/m is 0.04 eV, as a mean over polarisations (0.00 across c and 0.11 along c). The first transition at that point whose mean Kane energy is 1 eV or more lies 2.55 eV higher.", "Direct absorption that is under 1 per μm, but can still matter in a thick piece, begins at the least direct gap of 1.26 eV.", "Some polarisation reaches 1 per μm at 2.26 eV, and at 2.35 eV all of them do, a spread of 0.08 eV. By axis, it is first reached at 2.35 eV across c and 2.26 eV along c.", "Up to 8 eV, the mean ε₂, smoothed by 0.1 eV, has peaks of 2.7 at 2.9 eV, 6.2 at 4.0 eV and 6.3 at 7.0 eV.", "Light of 589 nm lies above the direct gap, so the index there is the real part of a complex one, which we haven't tested and which can change fast with the wavelength. The mean index rises by 0.3002 from 656 to 486 nm, for an Abbe number of 5.0, which doesn't count, since the crystal absorbs at or near those wavelengths.", "Sunlight (AM1.5G) offers 37.3 mA/cm² above the band gap of 1.26 eV, of which a film 500 nm thick on a mirror, with no reflection at its front, absorbs 15.1. With only the radiative loss of a perfect absorber with that gap, a film's efficiency would be 13.0%. That is as uncertain as the absorption near the edge.", "The shift exceeds the gap that it corrects, so the strength of the absorption near the edge is uncertain. If p, d or f levels of Tl and Te form a band edge, spin–orbit coupling mixes them, which can brighten a weak or forbidden transition, though not one that parity forbids, and can shrink the spread between polarisations.", "The remaining notes are on the crystal's structure and ground state.", "The crystal lies 72 meV per atom above another structure of this formula, one built by analogy with a form of CsVTeO₆, in space group Ima2.", "In r²SCAN, a gap as narrow as this crystal's is often half the real one, or less."]}, "run_times": {"this_property": ["HSE06 single point with band energies (9 atoms, 135 k-points, bands at 1 k-point): 21 s on 16 vCPUs (Intel Xeon).", "r²SCAN single point with independent-particle optics (9 atoms, 294 k-points, 74 bands, k·p interpolation between the k-points): 30 s on 4 vCPUs (AMD EPYC).", "r²SCAN single point with independent-particle optics (9 atoms, 294 k-points, 1 k-point for the optics, 17 empty bands): 12 s on 4 vCPUs (AMD EPYC).", "Together these used 8.4 vCPU-minutes."]}}